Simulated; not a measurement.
{"formula": "Mg2PdAu2", "space_group": "C2/m", "property": "plasma frequency and Fermi velocity", "method": {"name": "r²SCAN", "program": "The DFT code and BoltzTraP2 26.3.1", "known_error": "In our tests on 28 metals, its plasma frequencies missed the measured ones by 13% in the median and were mostly too high, most of all in the magnets Fe and FeSn, at 1.7 and 2.6 times the measured."}, "notes": ["BoltzTraP2 interpolated the bands from 728 irreducible k-points. The sums over the Fermi surface are at 300 K, without spin–orbit coupling. The plasma frequency is Drude's, unscreened. All electrons are taken to have one mean free path λ, which isn't calculated. Correlations that make electrons heavier are left out."], "values": {"plasma_frequency_eV": 6.15, "rms_fermi_velocity_1e5_m_per_s": 9.96, "resistivity_times_mean_free_path_1e-16_ohm_m2": 13.7, "lowest_plasma_frequency_eV": 5.2, "highest_plasma_frequency_eV": 6.61, "resistivity_times_mean_free_path_along_best_axis_1e-16_ohm_m2": 12.2, "resistivity_times_mean_free_path_along_worst_axis_1e-16_ohm_m2": 17.1}, "structure": {"cell": {"a": 7.67, "b": 4.52, "c": 5.411, "beta": 116.92}, "sites": [["Mg", "4i", 0.3941, 0, 0.187], ["Pd", "2a", 0, 0, 0], ["Au", "4i", 0.2069, 0, 0.62]], "relaxed_in": "r²SCAN", "starting_structure": "a calculated one from the Alexandria database"}, "ground_state": {"method": "r²SCAN", "program": "dft", "energy_above_hull_meV_per_atom": 54, "magnetic_order": "none"}, "notes_on_the_results": {"notes": ["The plasma frequency is 6.61 eV at 2° from a, 6.53 along b and 5.20 at 2° from the normal to the ab plane, with a root mean square of 6.15. On their own k-mesh, these sums have 0.24 states per eV and atom at the Fermi level.", "The resistivity times λ is 12.2 × 10⁻¹⁶ Ω m² at 2° from a, 12.6 along b and 17.1 at 2° from the normal to the ab plane, with a harmonic mean of 13.7."]}, "run_times": {"this_property": ["r²SCAN single point with band energies, 2 runs (5 atoms, 567 k-points): 20 s (bands at 262 k-points) and 29 s (bands at 320 k-points) on 4 vCPUs (AMD EPYC).", "r²SCAN single point with band energies (5 atoms, 567 k-points, bands at 728 k-points): 8 s on 16 vCPUs (AMD EPYC).", "BoltzTraP2, band interpolation and Boltzmann transport, 2 runs (5 atoms, 4 bands): 9 s (262 irreducible k-points) and 9 s (728 irreducible k-points) on 4 vCPUs (AMD EPYC).", "Together these used 6.6 vCPU-minutes."]}}